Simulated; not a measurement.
{"formula": "SrHgPaCl6", "space_group": "P-31c", "property": "effective masses", "method": {"name": "r²SCAN+rVV10 without spin–orbit coupling or phonons, as the bare bands' conductivity masses, averaged over each edge's carriers at 300 K", "program": "The DFT code and BoltzTraP2 26.3.1"}, "notes": ["A carrier's mass is the harmonic mean over directions.", "The distance to the next band is the least at one k-point, among the states within 0.1 eV of the edge.", "A density-of-states mass is that of one band with both spins which would hold as many carriers.", "The moments are held in their order, which a real crystal may have lost at 300 K. Another order, even of nearly the same energy, can halve or double a heavy mass.", "Values are capped at 50 mₑ. A heavier mass is only rough, and the interpolation's noise can make it far too light.", "In reality an actinide's 5f bands are much changed by spin–orbit coupling and by correlation, which are left out, so the figures for any edge that is made of them are only a rough guide.", "The remaining notes are on the crystal's structure and ground state.", "Few compounds of Pa have been made, so a missing competing phase is likelier than usual.", "A partly filled 5f shell has several states in r²SCAN, and a calculation can end in one that is up to 0.1 eV per atom above the lowest, with another gap and another ranking of the magnetic orders.", "r²SCAN puts the filled 5f levels of protactinium too high and the empty ones too low, so the real gap may be much wider than r²SCAN's, as it was by 1.5 to 2 eV in our tests of three dioxides.", "With spin–orbit coupling a gap in r²SCAN+rVV10 is usually too narrow, so it needn't be nearer the real one than the gap without.", "r²SCAN+rVV10 can choose the wrong magnetic order, or give one to a crystal that really has none."], "caution": "Some of these results are doubtful; see the notes after them.", "values": {"electron_mass_mₑ": 30, "electron_masses_by_direction_mₑ": {"in the ab plane": 20, "along c": "over 50"}, "electron_density_of_states_mass_mₑ": 16, "effective_density_of_conduction_states_at_300_K_per_cm3": 1.6e+21, "conduction_bottom_at": "M", "distance_to_the_next_conduction_band_of_its_spin_eV": 0.0, "distance_to_the_conduction_bottom_of_the_other_spin_eV": 0.4, "hole_mass_mₑ": "over 50", "hole_masses_by_direction_mₑ": {"in the ab plane": "over 50", "along c": "over 50"}, "hole_density_of_states_mass_mₑ": 12, "effective_density_of_valence_states_at_300_K_per_cm3": 1.1e+21, "valence_top_at": "Γ", "distance_to_the_next_valence_band_of_its_spin_eV": 0.0, "distance_to_the_valence_top_of_the_other_spin_eV": 0.81}, "structure": {"cell": {"a": 7.498, "c": 13.298}, "sites": [["Sr", "2c", "1/3", "2/3", 0.25], ["Hg", "2b", 0, 0, 0], ["Pa", "2d", "2/3", "1/3", 0.25], ["Cl", "12i", 0.0243, 0.4047, 0.6337]], "relaxed_in": "r²SCAN+rVV10", "starting_structure": "a calculated one from the Alexandria database"}, "ground_state": {"method": "r²SCAN+rVV10", "program": "dft", "energy_above_hull_meV_per_atom": 136, "magnetic_order": "ferromagnetic", "kind_of_order_is_decided_in_this_method": false}, "notes_on_the_results": {"notes": ["Electrons, whose edge lies at M: 20.2 mₑ in the ab plane and 400 along c, with a harmonic mean of 29.5. Their density-of-states mass, that of one band with both spins which would hold as many carriers as all their valleys do, is 15.7 mₑ. At the edge's own wavevector, the next band of its spin lies 0.02 eV higher. Among the states within 0.1 eV of the edge, that vertical distance falls to zero. The other spin's edge lies about 0.40 eV higher.", "Holes, whose edge lies at Γ: 200 mₑ in the ab plane and 160 along c, with a harmonic mean of 180. Their density-of-states mass, that of one band with both spins which would hold as many carriers as all their valleys do, is 12.1 mₑ. At the edge's own wavevector, the next band of its spin lies 0.03 eV lower. Among the states within 0.1 eV of the edge, that vertical distance falls to zero. The other spin's edge lies about 0.81 eV lower.", "The gap of these bands, 1.24 eV, is well under HSE06's, 2.98, so their edges may be other states than the real ones, or have other shapes.", "A check of the slopes at some points suggests that the interpolation makes the holes about 9% too heavy.", "The remaining notes are on the crystal's structure and ground state.", "The crystal's relaxation moved far from the starting structure.", "The crystal's strongest bonds, judged by their lengths, formed layers before its relaxation, and now form a three-dimensional network.", "The ground state's moments on protactinium are the spins alone, without the orbital moments that spin–orbit coupling brings. The real moments on protactinium, and their order, may be quite different, or they may vanish.", "The magnetic order is undecided, since the lowest states are too close to rank with confidence. The spins lie 7.5 Å or more apart and hardly couple, so they would be paramagnetic at all but the lowest temperatures."], "on_the_method": {"known_error": "We have no test on magnets or on bands as narrow as its electrons' and holes', whose masses depend strongly on the functional, and whose real carriers often hop as small polarons."}}, "run_times": {"this_property": ["r²SCAN+rVV10 single point with band energies, 5 runs (18 atoms, 75 k-points, spin-polarised): from 13 s (bands at 1 k-point) to 1.9 min (bands at 320 k-points) on 16 vCPUs (Intel Xeon), summing to 5.7 min.", "BoltzTraP2, band interpolation and Boltzmann transport (18 atoms, 20 bands, 18 irreducible k-points): 6 s on 4 vCPUs (AMD EPYC).", "Together these used 91 vCPU-minutes."]}}